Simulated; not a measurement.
{"formula": "Ba2Cu3AuSb4", "space_group": "P-4m2", "property": "relaxed structure and formation energy", "method": {"name": "r²SCAN", "program": "dft", "known_error": "On compounds other than oxides and halides in our tests, it missed measured formation enthalpies by 0.06 eV per atom and volumes by 1.6% on average. Its competing phases and elements may have used any of our builds. Put on one zero, their energies agreed within 0.13 meV per atom in nine of ten, but about one magnetic run in fifty ended in another state."}, "notes": ["A learned potential took the relaxation's first steps, and DFT finished it. No distortion of lower symmetry was looked for, except any that an order of spins or orbitals brings, so the crystal may be unstable against one.", "The values with spin–orbit coupling rest on a further run, with no atom moved. All the others leave it out.", "The hull is built from a list of measured and predicted phases of these elements, in the same method. Most of those were relaxed by a learned potential and then loosely by DFT, which in a few left the potential's cell as it was.", "In our tests the cohesive energies of 22 transition metals missed by 0.4 eV per atom on average, and a compound carries its elements' errors in proportion.", "The states at the Fermi level are averaged over about 0.1 eV.", "A label such as Cu1 counts that element's sites, in the structure's order.", "The formation energy is relative to bcc Ba, fcc Cu, fcc Au and rhombohedral Sb.", "Our list of phases has no other structure of this formula, so none was compared."], "structure": {"cell": {"a": 4.763, "c": 10.76}, "sites": [["Ba", "2g", 0, 0.5, 0.243], ["Cu", "1a", 0, 0, 0], ["Cu", "2g", 0, 0.5, 0.621], ["Au", "1b", 0.5, 0.5, 0], ["Sb", "1c", 0.5, 0.5, 0.5], ["Sb", "1d", 0, 0, 0.5], ["Sb", "2g", 0, 0.5, 0.8667]], "relaxed_in": "r²SCAN", "before_relaxation": {"source": "a calculated one from the Alexandria database", "space_group": "P-4m2", "cell": {"a": 4.807, "c": 10.817}, "sites": [["Ba", "2g", 0, 0.5, 0.2439], ["Cu", "1a", 0, 0, 0], ["Cu", "2g", 0, 0.5, 0.6218], ["Au", "1b", 0.5, 0.5, 0], ["Sb", "1c", 0.5, 0.5, 0.5], ["Sb", "1d", 0, 0, 0.5], ["Sb", "2g", 0, 0.5, 0.867]]}}, "values": {"formation_energy_eV_per_atom": -0.57, "energy_above_hull_meV_per_atom": 31, "cohesive_energy_eV_per_atom": 3.51, "band_gap_eV": 0.0, "states_at_fermi_level_per_eV_per_atom": 0.34, "unenhanced_sommerfeld_coefficient_mJ_per_K2_per_mol_of_atoms": 0.81, "density_g_per_cm3": 7.82, "volume_Å3_per_atom": 24.41, "magnetic_order": "none", "formation_energy_with_spin_orbit_eV_per_atom": -0.571, "band_gap_with_spin_orbit_eV": 0.0, "states_at_fermi_level_with_spin_orbit_per_eV_per_atom": 0.35, "dimensions_of_bonding": 3, "is_polar": false, "nearest_neighbours_Å": {"Cu–Sb": 2.64, "Au–Sb": 2.78, "Ba–Cu": 3.54}, "neighbours": {"Ba": "6 Cu (2 at 3.54 and 4 at 3.67 Å), 2 Au at 3.54 Å and 8 Sb (4 at 3.57 and 4 at 3.65 Å) [1 more Sb at 4.05 Å]", "Cu1": "4 Sb at 2.78 Å, 4 Au at 3.37 Å and 4 Ba at 3.54 Å", "Cu2": "5 Sb (1 at 2.64 and 4 at 2.71 Å) and 4 Ba at 3.67 Å", "Au": "4 Sb at 2.78 Å, 4 Cu at 3.37 Å and 4 Ba at 3.54 Å", "Sb1 and Sb2": "4 Cu at 2.71 Å, 4 Sb at 3.37 Å and 4 Ba at 3.65 Å", "Sb3": "3 Cu (1 at 2.64 and 2 at 2.78 Å), 2 Au at 2.78 Å and 4 Ba at 3.57 Å [1 more Ba at 4.05 Å]"}, "lowest_mixture_of_other_formulas": [{"formula": "BaSb3", "space_group": "C2/m", "share_of_atoms": 0.4, "formation_energy_eV_per_atom": -0.694, "structure_is_from": "the Materials Project"}, {"formula": "BaAuSb", "space_group": "P6_3/mmc", "share_of_atoms": 0.3, "formation_energy_eV_per_atom": -1.077, "structure_is_from": "the Materials Project"}, {"formula": "Cu", "share_of_atoms": 0.3}], "energy_above_that_mixture_meV_per_atom": 31}, "notes_on_the_results": {"notes": ["No lower state came from starting with parallel spins."]}, "run_times": {"relaxation_and_ground_state": ["The learned potential PET-MAD, first guess at the structure, which DFT may not use (10 atoms): 17 s on 4 vCPUs (AMD EPYC).", "r²SCAN single point, 5 runs (10 atoms): from 17 s (75 k-points, spin-polarised) to 33 s (384 k-points) on 4 vCPUs (AMD EPYC), summing to 2.0 min.", "r²SCAN relaxation (10 atoms, 192 k-points, 5 steps): 13 s on 16 vCPUs (AMD EPYC).", "r²SCAN single point with band energies (10 atoms, 192 k-points, bands at 93 k-points): 20 s on 16 vCPUs (AMD EPYC).", "r²SCAN single point with density of states (10 atoms, 72 k-points, 576-point k-mesh for the density of states): 37 s on 4 vCPUs (AMD EPYC).", "r²SCAN+SOC single point with density of states (10 atoms, 72 k-points, 576-point k-mesh for the density of states): 40 s on 16 vCPUs (AMD EPYC).", "Together these used 31 vCPU-minutes."]}}